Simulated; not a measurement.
{"formula": "Cs4Pr3DyS8", "space_group": "R-3m", "property": "relaxed structure and formation energy", "method": {"name": "r²SCAN+rVV10", "program": "our DFT code"}, "notes": ["A learned potential took the relaxation's first steps, and DFT finished it. No distortion of lower symmetry was looked for, except any that an order of spins or orbitals brings, so the crystal may be unstable against one.", "The hull is built from a list of measured and predicted phases of these elements, in the same method. Most of those were relaxed by a learned potential and then loosely by DFT, which in a few left the potential's cell as it was.", "A label such as Cs1 counts that element's sites, in the structure's order.", "The formation energy is relative to bcc Cs, double hcp Pr, hcp Dy (taken without spin, though weak 5d moments would lower that metal by about 20 meV per atom in r²SCAN with 4f frozen) and orthorhombic S₈.", "Our list of phases has no other structure of this formula, so none was compared.", "Pr and Dy are calculated as trivalent, with their 4f electrons held in the core, so those moments and levels are left out. Their PAW files are pslibrary's, regenerated with an added f projector that was set by agreement with VASP.", "Holding 4f in the core leaves false steps in formation energy from one lanthanide to the next. The energy above the hull mostly cancels these steps. A frozen 4f shell overstates the lanthanides' contraction. In our r²SCAN tests against measured cells, insulators' volumes were typically 2% too large with Pr or Nd and 1 to 2% too small with Dy to Tm, against 0.5% too large with Y, La or Lu.", "The gap in r²SCAN+rVV10 is usually too narrow, but the 4f levels that are left out, above all Pr's and Tb's, can really lie inside a wide gap, and make the real one narrower still."], "caution": "Some of these results are doubtful; see the notes after them.", "structure": {"cell": {"a": 8.391, "c": 24.164}, "sites": [["Cs", "3a", 0, 0, 0], ["Cs", "9e", 0.5, 0, 0], ["Pr", "9d", 0.5, 0, 0.5], ["Dy", "3b", 0, 0, 0.5], ["S", "6c", 0, 0, 0.2304], ["S", "18h", 0.1617, 0.8383, 0.5624]], "relaxed_in": "r²SCAN+rVV10", "before_relaxation": {"source": "a calculated one from the Alexandria database", "space_group": "R-3m", "cell": {"a": 8.483, "c": 24.301}, "sites": [["Cs", "3a", 0, 0, 0], ["Cs", "9e", 0.5, 0, 0], ["Pr", "9d", 0.5, 0, 0.5], ["Dy", "3b", 0, 0, 0.5], ["S", "6c", 0, 0, 0.2296], ["S", "18h", 0.1621, 0.8379, 0.5617]]}}, "values": {"formation_energy_eV_per_atom": -2.129, "energy_above_hull_meV_per_atom": 8, "band_gap_eV": 2.38, "density_g_per_cm3": 4.64, "volume_Å3_per_atom": 30.7, "magnetic_order_without_4f_moments": "none", "dimensions_of_bonding": 3, "is_polar": false, "nearest_neighbours_Å": {"Dy–S": 2.79, "Pr–S": 2.87, "Cs–S": 3.47}, "neighbours": {"Cs1": "6 S at 3.55 Å", "Cs2": "6 S at 3.47 Å", "Pr": "6 S (2 at 2.87 and 4 at 2.88 Å) [PrS₆ octahedron, angles 83 to 97°]", "Dy": "6 S at 2.79 Å [DyS₆ octahedron, angles 86 to 94°]", "S1": "3 Pr at 2.87 Å and 3 Cs at 3.47 Å", "S2": "1 Dy at 2.79 Å, 2 Pr at 2.88 Å and 3 Cs (2 at 3.47 and 1 at 3.55 Å)"}, "lowest_mixture_of_other_formulas": [{"formula": "CsPrS2", "space_group": "P6_3/mmc", "share_of_atoms": 0.75, "formation_energy_eV_per_atom": -2.123, "structure_is_from": "the Materials Project"}, {"formula": "CsDyS2", "space_group": "P6_3/mmc", "share_of_atoms": 0.25, "formation_energy_eV_per_atom": -2.181, "structure_is_from": "the Materials Project"}], "energy_above_that_mixture_meV_per_atom": 8}, "notes_on_the_results": {"notes": ["Through its 6 S, Pr shares edges with 4 Pr and 2 Dy. Through its 6 S, Dy shares edges with 6 Pr. That count leaves out Cs.", "No moments survive from a start with parallel spins.", "Whether the band gap is direct is left open, since the calculated cell is nearly 4 copies of a smaller one, whose bands it folds together."], "on_the_method": {"known_error": "On compounds with a large volume per atom in our tests, it missed measured formation enthalpies by 0.06 eV per atom and volumes by 1.7% on average. Its competing phases and elements may have used any of our builds. Put on one zero, their energies agreed within 0.13 meV per atom in nine of ten, but about one magnetic run in fifty ended in another state."}}, "run_times": {"relaxation_and_ground_state": ["The learned potential PET-OMat, first guess at the structure, which DFT may not use (16 atoms): 13 s on 4 vCPUs (Intel Xeon).", "Our DFT code, r²SCAN+rVV10 single point (16 atoms, 25 k-points, spin-polarised): 29 s on 4 vCPUs (Intel Xeon).", "Our DFT code, r²SCAN+rVV10 single point (16 atoms, 108 k-points): 6 s on 16 vCPUs (Intel Xeon).", "Our DFT code, r²SCAN+rVV10 relaxation (16 atoms, 25 k-points, 4 steps): 9 s on 16 vCPUs (Intel Xeon).", "Our DFT code, r²SCAN+rVV10 single point with band energies (16 atoms, 25 k-points, bands at 28 k-points): 16 s on 16 vCPUs (Intel Xeon).", "Our DFT code, r²SCAN+rVV10 single point with band energies (16 atoms, 25 k-points, bands at 3 k-points): 15 s on 4 vCPUs (Intel Xeon).", "Together these used 12 vCPU-minutes."]}}